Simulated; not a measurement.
{"formula": "Y5GaAl4", "space_group": "P4/mmm", "property": "Bader charges", "method": {"name": "r²SCAN, with Bader's analysis of the density", "program": "our DFT code", "known_error": "In our tests on over 100 crystals, our DFT code's and VASP's mean charges of an element differed by 0.01 e in the median, and by about 0.3 e at most, in perchlorates, where our DFT code's match a calculation with all the electrons."}, "notes": ["Sites are numbered by element in the order of the structure's list, and are given only where an element's atoms differ by 0.05 e or more.", "A Bader charge is not an oxidation state: in a salt it's usually smaller, and in an alloy it also counts how the atoms share the space.", "Our own script averages the atoms' charges, and gives any maximum of the density on a bond between two like atoms of a non-metal or metalloid to those atoms.", "Electrons between the atoms, as in an electride, count as an atom's unless the density has a maximum there."], "values": {"mean_charges_e": {"Y": 1.36, "Ga": -1.44, "Al": -1.34}, "charges_of_unlike_sites_e": {"Y1": 1.34, "Y2": 1.34, "Y3": 1.39}, "mean_basin_volumes_Å3": {"Y": 17.6, "Ga": 28.3, "Al": 29.0}}, "structure": {"cell": {"a": 3.59, "c": 18.04}, "sites": [["Y", "1a", 0, 0, 0], ["Y", "2g", 0, 0, 0.2005], ["Y", "2g", 0, 0, 0.4021], ["Ga", "1d", 0.5, 0.5, 0.5], ["Al", "2h", 0.5, 0.5, 0.1003], ["Al", "2h", 0.5, 0.5, 0.3009]], "relaxed_in": "r²SCAN", "starting_structure": "a calculated one from the Alexandria database"}, "ground_state": {"method": "r²SCAN", "program": "our DFT code", "energy_above_hull_meV_per_atom": 60, "magnetic_order": "none"}, "run_times": {"this_property": ["Our DFT code, r²SCAN single point with Bader charges (10 atoms, 392 k-points): 21 s on 4 vCPUs (AMD EPYC)."]}}